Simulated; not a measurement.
{"formula": "Tl2CuNiCl6", "space_group": "I4/mmm", "property": "magnetic ground state among collinear orders", "method": {"name": "r²SCAN+U (U = 2.4 eV on Ni)", "program": "dft", "known_error": "On oxides and halides with a U in our tests, it told rightly whether a magnet has a net moment or is an antiferromagnet in 158 of 184, missed measured ordered moments by 0.3 μB on average, and gave an order to 10 of 11 that really have none. Its competing phases and elements may have used any of our builds. Put on one zero, their energies agreed within 0.13 meV per atom in nine of ten, but about one magnetic run in fifty ended in another state."}, "notes": ["The moments are spins alone, and a site's is that within a sphere whose radius is about 0.4 of its atom's shortest bond.", "A label such as Cl2 counts that element's sites, in the structure's order.", "The values with spin–orbit coupling rest on a further run, with no atom moved and the spins started along c. All the others leave it out.", "r²SCAN binds monovalent Cu in halides too weakly against divalent Cu and the metal, by 0.3 to 0.5 eV for each Cu atom in our tests against measurement. So it makes the real CuCl, CuBr and CuI unstable, and halides with less Cu too stable."], "caution": "Some of these results are doubtful; see the notes after them.", "values": {"magnetic_order": "antiferromagnetic", "kind_of_order_is_decided_in_this_method": true, "net_moment_μB_per_formula_unit": 0.0, "site_moments_μB": {"Cu": [0.5, -0.5], "Ni": [1.6, -1.6], "Cl2": [0.04, -0.04]}, "with_spin_orbit": {"sizes_of_spin_moments_μB": {"Cu": 0.5, "Ni": 1.6}}, "without_it_on_the_same_k_points": {"sizes_of_spin_moments_μB": {"Cu": 0.5, "Ni": 1.6}}, "list_of_orders": [{"order": "the ground state's order (spins opposed in none of the Ni–Ni pairs at 6.74 Å and all at 7.00 Å)", "energy_meV_per_magnetic_atom": -3.3}, {"order": "spins opposed in none of the Ni–Ni pairs at 6.74 Å and half at 7.00 Å", "energy_meV_per_magnetic_atom": -1.8}, {"order": "parallel spins on Ni with Cu opposed", "energy_meV_per_magnetic_atom": 0}, {"order": "spins opposed in half of the Ni–Ni pairs at 6.74 Å and half at 7.00 Å", "energy_meV_per_magnetic_atom": 156}, {"order": "spins opposed in all of the Ni–Ni pairs at 6.74 Å and half at 7.00 Å", "energy_meV_per_magnetic_atom": 163}]}, "structure": {"cell": {"a": 6.744, "c": 10.242}, "sites": [["Tl", "4d", 0, 0.5, 0.25], ["Cu", "2a", 0, 0, 0], ["Ni", "2b", 0, 0, 0.5], ["Cl", "4e", 0, 0, 0.2748], ["Cl", "8h", 0.2411, 0.2411, 0]], "relaxed_in": "r²SCAN+U (U = 2.4 eV on Ni)", "starting_structure": "a calculated one from the Alexandria database"}, "ground_state": {"method": "r²SCAN+U", "program": "dft", "energy_above_hull_meV_per_atom": 37}, "notes_on_the_results": {"notes": ["By their coarse meshes of k-points, the list's energies can be several meV off.", "Spins are parallel out to 6.74 Å, and opposed in all of the Ni–Ni pairs at 7.00 Å and in none at 9.54 Å. The spins form alternating (001) layers, 5.1 Å apart. The pairs that Cl bridges at over 140° are Cu–Cl–Ni at 4.77 Å (180°), all opposed; and Cu–Cl–Ni at 5.12 Å (180°), all parallel.", "This is the lowest state found from 15 collinear starts. The list's distances and energies, per Ni, are from rougher runs with fewer k-points, on the structure relaxed from parallel spins. With the full k-points, and relaxed only where that promised a gain, this state lies 2.8 meV per Ni below the state whose large Ni spins are parallel. Relaxing this order promised next to no gain, so its structure is the one to which the parallel start relaxed. The list leaves out further states, from +167 up.", "The crystal has moments on Cu, which has no U, and in our tests on such compounds the gap in r²SCAN+U was typically a third of HSE06's."]}}